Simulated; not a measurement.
{"formula": "Ac2AuO2", "space_group": "I4/mmm", "property": "plasma frequency and Fermi velocity", "method": {"name": "r²SCAN", "program": "The DFT code and BoltzTraP2 26.3.1", "known_error": "In our tests on 28 metals, its plasma frequencies missed the measured ones by 13% in the median and were mostly too high, most of all in the magnets Fe and FeSn, at 1.7 and 2.6 times the measured."}, "notes": ["BoltzTraP2 interpolated the bands from 161 irreducible k-points. The sums over the Fermi surface are at 300 K, without spin–orbit coupling. The plasma frequency is Drude's, unscreened. All electrons are taken to have one mean free path λ, which isn't calculated. Correlations that make electrons heavier are left out."], "values": {"plasma_frequency_eV": 3.27, "rms_fermi_velocity_1e5_m_per_s": 5.36, "resistivity_times_mean_free_path_1e-16_ohm_m2": 24.8, "lowest_plasma_frequency_eV": 1.29, "highest_plasma_frequency_eV": 3.9, "resistivity_times_mean_free_path_along_best_axis_1e-16_ohm_m2": 17.3, "resistivity_times_mean_free_path_along_worst_axis_1e-16_ohm_m2": 183}, "structure": {"cell": {"a": 4.198, "c": 13.362}, "sites": [["Au", "2a", 0, 0, 0], ["Ac", "4e", 0, 0, 0.3467], ["O", "4d", 0, 0.5, 0.25]], "relaxed_in": "r²SCAN", "starting_structure": "a calculated one from the Alexandria database"}, "ground_state": {"method": "r²SCAN", "program": "dft", "energy_above_hull_meV_per_atom": 0, "magnetic_order": "none"}, "notes_on_the_results": {"notes": ["The plasma frequency is 3.90 eV in the ab plane and 1.29 along c, with a root mean square of 3.27. On their own k-mesh, these sums have 0.34 states per eV and atom at the Fermi level.", "The resistivity times λ is 17.3 × 10⁻¹⁶ Ω m² in the ab plane and 183 along c, with a harmonic mean of 24.8."]}, "run_times": {"this_property": ["r²SCAN single point with band energies, 3 runs (5 atoms, 400 k-points): from 17 s (bands at 161 k-points) to 45 s (bands at 320 k-points) on 4 vCPUs (Intel Xeon), summing to 85 s.", "BoltzTraP2, band interpolation and Boltzmann transport, 2 runs (5 atoms, 3 bands): 5 s (87 irreducible k-points) and 6 s (161 irreducible k-points) on 4 vCPUs (Intel Xeon).", "Together these used 6.4 vCPU-minutes."]}}